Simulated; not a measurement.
{"formula": "AgBi2Cl8", "space_group": "P-1", "property": "band gap and magnetic moments under pressure", "method": {"name": "r²SCAN+rVV10, from cells of slightly less and more volume with the shape and atoms relaxed, at 0 K", "program": "dft", "known_error": "In our tests of r²SCAN on nine mostly stiff crystals without moments, the gap's dE/d ln V was on average 1.0 eV from the measured one and its dE/dP 7 meV per GPa, though a soft crystal's error per GPa can be many times that, and those tests say nothing of a magnet's slopes."}, "notes": ["Its molecules, chains or layers are only weakly bound to one another, so the modulus, and any slope per GPa, is rough.", "The slopes leave out spin–orbit coupling, which can change them.", "The remaining notes are on the crystal's structure and ground state.", "Without a U, the gap in r²SCAN+rVV10 of a compound with moments on an open d shell can be several times too narrow.", "r²SCAN+rVV10 can choose the wrong magnetic order, or give one to a crystal that really has none."], "caution": "Some of these results are doubtful; see the notes after them.", "values": {"gap_slope_with_pressure_meV_per_GPa": -62.1, "gap_slope_with_log_volume_eV": 0.6, "least_direct_gap_slope_with_log_volume_eV": 0.54, "log_moment_slope_with_log_volume": 0.77, "hydrostatic_bulk_modulus_GPa": 9.6}, "structure": {"cell": {"a": 6.954, "b": 7.314, "c": 10.954, "alpha": 53.19, "beta": 50.09, "gamma": 56.97}, "sites": [["Ag", "1a", 0, 0, 0], ["Bi", "2i", 0.1248, 0.0025, 0.6231], ["Cl", "2i", 0.1075, 0.2644, 0.3037], ["Cl", "2i", 0.2756, 0.8034, 0.1343], ["Cl", "2i", 0.2135, 0.6921, 0.8909], ["Cl", "2i", 0.408, 0.2547, 0.5456]], "relaxed_in": "r²SCAN+rVV10", "starting_structure": "a calculated one from the Alexandria database"}, "ground_state": {"method": "r²SCAN+rVV10", "program": "dft", "energy_above_hull_meV_per_atom": 58, "band_gap_eV": 0.7, "band_gap_with_spin_orbit_eV": 0.69, "magnetic_order": "antiferromagnetic"}, "notes_on_the_results": {"notes": ["With 2% less and more volume (steps of 0.02 in ln V), and the shape and atoms relaxed, in the same magnetic order, the pressure changes by +0.21 and −0.17 GPa, which is a bulk modulus of 9.6 GPa. Each 1% of volume changes a by 0.18%, b by 0.26% and c by −0.04%, and the angles too.", "The r²SCAN+rVV10 gap changes by −12 meV when squeezed and by +11 meV when stretched, so dE/d ln V is 0.60 eV and dE/dP is −62.1 meV per GPa.", "The least direct gap changes by −11 meV when squeezed and by +10 meV when stretched, so its dE/d ln V is 0.54 eV and its dE/dP is −56.7 meV per GPa.", "The integral of the spin density's size, which is 0.10 μB per atom, changes by −1.62% when squeezed and by +1.48% when stretched, so d ln m/d ln V is 0.77.", "A slope of under 1 eV in the volume is within the method's error, so even its sign is unsure.", "The remaining notes are on the crystal's structure and ground state.", "The crystal's relaxation moved far from the starting structure."]}, "run_times": {"this_property": ["r²SCAN+rVV10 relaxation in a fixed cell, 11 runs (22 atoms, 60 k-points, spin-polarised): from 24 s (3 steps) to 95 s (5 steps) on 16 vCPUs, summing to 9.0 min.", "r²SCAN+rVV10 single point with band energies, 3 runs (22 atoms, 60 k-points, spin-polarised): from 23 s (bands at 38 k-points) to 41 s (bands at 37 k-points) on 16 vCPUs, summing to 1.7 min.", "Together these used 2.9 vCPU-hours."]}}